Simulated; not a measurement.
{"material": "amorphous SiO₂/largely crystalline HfO₂ with an oxide layer of 75% Pb and 25% Sm", "family": "dipole layers between amorphous silica and largely crystalline hafnia", "design": {"dopant": "Pb", "codopant": "Sm", "share": 25}, "added_cations_1e14_per_cm2": {"Pb": 5.44, "Sm": 1.81}, "method": "Learned potentials made this structure. NEP89 quenched the two films, and PET-MAD relaxed them, and then, with every mass set to 25 u, melted the middle of the stack at 5000 K, held it at 3200 K for 4.5 ps, cooled it to 1400 K in 9 ps and then to 100 K, and relaxed it. r²SCAN in our DFT code at 500 eV (PAW, Γ point, dipole correction) then relaxed it for up to 12 steps, towards 0.12 eV/Å. Atoms tagged 0 stayed where the potentials put them, and those tagged 2 moved as one body. The undoped stacks' and crystalline oxides' values were calculated beforehand in our DFT code, with the same PAW files. A threshold shift is the vacuum step of a blank, which is the same stack with a layer of HfO₂, less this stack's. The learned potential is poor for open 4f shells, so it melted Y in place of Sm, and only the DFT relaxation tells the two apart. There Sm is trivalent, with its 4f electrons held in the core, so their levels are left out of the gap.", "check_against_measurements": "This method missed its check: for six elements, differences between mean shifts were 0.32 V off, where 0.25 was allowed and predicting no change gives 0.44. That supports a large change's direction, and not its size. The other quantities are unchecked. No measured shift was compared for Pb. No measured shift was compared for Sm.", "limits": "There is no silicon channel, gate metal or fixed charge, and the layer was put at the interface by hand. The potentials have no explicit long-range electrostatics. PET-MAD's energies favour large dipoles more than r²SCAN's do, so it probably exaggerates differences between layers. The slab's free faces can set its gap. The melt's height is fixed by an assumed volume for each oxide, which the added thickness mostly repeats.", "note": "This is one small glass. Its step scatters from glass to glass by 0.6 to 1.2 V, depending on the layer, so only the mean of many is a prediction. A state's shares are as our DFT code divides it among the atoms, and another division would give other shares.", "caution": "Some of these results are doubtful; see the notes after them.", "zero_of_the_shifts": "The blank only adds HfO₂ to HfO₂, which should shift nothing, yet its vacuum step lies 0.26 ± 0.05 V from that of the stack with no layer, for an unknown cause. So the zero of these shifts is unsure by about that much, and those from the blank were mostly more negative than the measured ones.", "threshold_shift_of_all_cells_V": {"mean": -0.701, "standard_error": 0.072, "cells": 126, "mean_from_the_stack_with_no_layer": -0.436}, "r2SCAN": {"vacuum_step_hafnia_less_silica_eV": -2.898, "slab_gap_eV": 2.722, "highest_filled_state_shares": {"O": 0.96, "Si": 0.04, "Hf": 0.0, "Pb": 0.0, "Sm": 0.0}, "lowest_empty_state_shares": {"O": 0.36, "Si": 0.0, "Hf": 0.05, "Pb": 0.57, "Sm": 0.01}, "threshold_shift_V": 1.843, "largest_force_left_eV_per_angstrom": 0.053, "dopants": {"Pb": {"effective_coordination_number": 3.07, "oxygen_bond_angstrom": 2.309, "share_of_its_oxygens_on_Si": 0.31, "share_of_its_oxygens_on_Hf": 0.62}, "Sm": {"effective_coordination_number": 5.66, "oxygen_bond_angstrom": 2.328, "share_of_its_oxygens_on_Si": 0.27, "share_of_its_oxygens_on_Hf": 0.64}}, "Si_O_Si_bridges": 46, "oxygens_on_one_Si": 5, "O_O_bonds": 0}, "structure_from_the_learned_potentials": {"cell_angstrom": [10.5, 10.5, 30.0], "elements": "O Si O O O Si Si Si Si O O Si O O Si O O Si O O O Si O O O O O Si Si Si O O O O O Si O Si O Si O O O Si Si O O O Si Si O O Si O Si O O O O O O Si O O Si O O O O O O Si Hf O O Hf O Hf O Hf O O Hf O Hf O O O O O Hf Hf Hf O O Hf O O O Hf O Hf O Hf O O O O Hf Hf Hf Hf O Hf O O O Hf O O O O O Hf O Hf O O O O Hf O O O O Hf O O O O O Hf O O Pb O Pb Pb O O O Pb O Pb O O Sm Sm O O Pb", "tags": "00010110100001111010110111100011010001011100000110011110100001100101011122221121112222111111222122112222111122111222211221212211111221112122221111111111111111111", "positions_angstrom": [[9.705, 2.914, 5.46], [5.353, 4.503, 6.871], [2.316, 9.972, 5.985], [6.468, 3.683, 10.834], [0.91, 6.389, 7.8], [9.386, 5.392, 12.392], [5.156, 0.312, 12.058], [0.956, 6.766, 6.201], [7.922, 6.821, 14.629], [6.154, 0.969, 8.066], [7.594, 1.298, 5.898], [10.492, 2.656, 8.61], [0.578, 3.699, 7.515], [9.575, 7.636, 10.1], [5.339, 3.481, 11.995], [1.611, 7.134, 10.304], [2.343, 10.096, 10.237], [9.18, 1.547, 6.236], [5.265, 10.365, 10.435], [6.654, 5.392, 6.491], [1.889, 2.92, 11.199], [0.262, 7.588, 11.164], [1.204, 1.643, 8.988], [0.159, 1.364, 12.26], [7.373, 8.376, 10.917], [5.13, 1.881, 12.236], [5.555, 4.129, 13.426], [7.882, 5.614, 7.497], [3.874, 9.891, 6.521], [2.011, 6.292, 8.986], [0.118, 6.483, 12.343], [6.358, 6.315, 10.012], [5.508, 2.968, 6.354], [1.263, 9.597, 18.633], [10.183, 0.298, 5.887], [0.75, 9.684, 6.45], [4.953, 0.424, 5.818], [7.936, 7.047, 10.027], [9.308, 1.839, 7.835], [3.09, 3.375, 10.168], [10.176, 10.478, 10.188], [4.057, 4.135, 11.241], [0.666, 5.363, 5.378], [6.073, 1.426, 6.5], [3.725, 6.947, 6.684], [9.153, 5.271, 6.652], [5.13, 4.514, 8.492], [2.375, 4.702, 9.378], [0.308, 2.819, 11.493], [10.303, 4.247, 6.193], [4.221, 5.457, 6.226], [10.009, 3.118, 10.083], [1.101, 0.072, 9.377], [8.946, 9.942, 12.547], [6.345, 4.748, 9.611], [3.804, 10.355, 8.085], [10.118, 3.935, 12.464], [2.442, 7.147, 5.748], [4.506, 8.368, 6.446], [0.769, 9.697, 8.083], [0.193, 8.203, 5.984], [7.614, 9.064, 12.343], [6.484, 10.163, 12.692], [7.91, 7.113, 8.147], [4.909, 0.551, 9.035], [0.684, 8.954, 11.984], [7.689, 4.542, 8.718], [3.994, 2.077, 9.517], [3.37, 6.848, 8.28], [3.935, 9.987, 12.718], [8.42, 5.774, 11.173], [10.291, 10.353, 11.781], [0.918, 6.519, 24.183], [0.91, 2.517, 22.615], [0.918, 5.042, 22.8], [4.416, 1.265, 24.196], [9.776, 9.216, 21.02], [6.203, 0.658, 18.211], [2.668, 5.369, 24.616], [0.984, 2.936, 20.084], [6.79, 6.88, 20.383], [2.69, 6.953, 20.026], [6.165, 3.928, 23.089], [6.168, 0.117, 24.622], [0.914, 1.262, 24.195], [7.914, 10.296, 22.801], [5.902, 9.175, 20.999], [2.238, 4.265, 21.051], [2.798, 9.45, 21.019], [7.703, 5.094, 18.498], [4.755, 7.284, 20.46], [4.153, 0.601, 20.709], [7.916, 6.518, 24.186], [4.413, 7.766, 22.608], [0.916, 10.297, 22.794], [5.751, 3.704, 18.831], [2.665, 2.559, 24.57], [7.911, 2.518, 22.61], [2.442, 7.027, 17.331], [1.121, 6.029, 20.791], [6.168, 7.808, 24.563], [7.915, 1.267, 24.194], [4.417, 10.293, 22.807], [2.666, 3.927, 23.094], [9.582, 3.794, 20.856], [10.099, 1.345, 20.384], [2.312, 1.398, 20.438], [6.78, 9.74, 16.968], [6.166, 9.18, 23.091], [9.665, 9.183, 23.08], [0.916, 10.262, 20.403], [8.105, 5.357, 20.415], [3.211, 9.572, 16.224], [4.417, 6.513, 24.191], [2.66, 7.811, 24.561], [9.658, 2.563, 24.572], [7.912, 7.768, 22.601], [3.211, 5.386, 18.348], [6.531, 6.367, 15.356], [9.667, 5.373, 24.614], [4.415, 5.042, 22.8], [7.628, 2.472, 18.606], [9.666, 7.814, 24.551], [3.026, 8.857, 17.96], [4.413, 2.514, 22.61], [2.665, 9.179, 23.086], [5.435, 2.251, 17.32], [8.34, 8.094, 18.574], [3.67, 6.814, 14.525], [4.734, 5.384, 19.836], [7.925, 8.687, 20.374], [9.667, 0.119, 24.611], [6.166, 5.367, 24.614], [9.702, 6.523, 20.67], [5.756, 1.657, 20.163], [8.07, 1.958, 20.437], [2.661, 0.116, 24.614], [4.307, 10.47, 18.814], [7.916, 5.046, 22.798], [0.918, 7.768, 22.597], [6.163, 2.559, 24.565], [9.664, 3.93, 23.095], [6.743, 3.856, 20.81], [1.009, 5.022, 19.011], [3.577, 8.479, 10.974], [5.173, 5.16, 17.4], [4.721, 8.878, 14.734], [2.912, 2.23, 17.004], [8.684, 5.598, 13.87], [2.763, 4.546, 16.339], [0.683, 2.58, 18.145], [9.987, 4.257, 17.392], [8.718, 7.372, 15.936], [1.692, 6.42, 15.295], [4.819, 7.843, 18.543], [3.576, 3.391, 18.758], [4.777, 5.056, 15.146], [6.737, 6.931, 17.538], [7.579, 7.972, 13.544], [7.741, 0.081, 19.646], [9.021, 9.405, 16.873]]}, "structure_after_r2SCAN": {"cell_angstrom": [10.5, 10.5, 30.0], "elements": "O Si O O O Si Si Si Si O O Si O O Si O O Si O O O Si O O O O O Si Si Si O O O O O Si O Si O Si O O O Si Si O O O Si Si O O Si O Si O O O O O O Si O O Si O O O O O O Si Hf O O Hf O Hf O Hf O O Hf O Hf O O O O O Hf Hf Hf O O Hf O O O Hf O Hf O Hf O O O O Hf Hf Hf Hf O Hf O O O Hf O O O O O Hf O Hf O O O O Hf O O O O Hf O O O O O Hf O O Pb O Pb Pb O O O Pb O Pb O O Sm Sm O O Pb", "tags": "00010110100001111010110111100011010001011100000110011110100001100101011122221121112222111111222122112222111122111222211221212211111221112122221111111111111111111", "positions_angstrom": [[9.705, 2.914, 5.46], [5.353, 4.503, 6.871], [2.316, 9.972, 5.985], [6.474, 3.625, 10.775], [0.91, 6.389, 7.8], [9.382, 5.396, 12.358], [5.092, 0.296, 12.038], [0.956, 6.766, 6.201], [7.874, 6.825, 14.507], [6.154, 0.969, 8.066], [7.594, 1.298, 5.898], [10.492, 2.656, 8.61], [0.578, 3.699, 7.515], [9.56, 7.651, 10.093], [5.374, 3.442, 11.951], [1.597, 7.15, 10.298], [2.315, 10.064, 10.248], [9.18, 1.547, 6.236], [5.247, 10.36, 10.431], [6.654, 5.392, 6.491], [1.9, 2.929, 11.207], [0.241, 7.606, 11.151], [1.204, 1.643, 8.988], [0.165, 1.378, 12.255], [7.338, 8.414, 10.822], [5.105, 1.859, 12.234], [5.671, 4.09, 13.36], [7.882, 5.614, 7.497], [3.874, 9.891, 6.521], [2.011, 6.292, 8.986], [0.111, 6.491, 12.329], [6.35, 6.299, 10.018], [5.508, 2.968, 6.354], [1.184, 9.704, 18.469], [10.183, 0.298, 5.887], [0.75, 9.684, 6.45], [4.953, 0.424, 5.818], [7.923, 7.054, 9.988], [9.308, 1.839, 7.835], [3.101, 3.376, 10.166], [10.162, 10.504, 10.156], [4.073, 4.124, 11.251], [0.666, 5.363, 5.378], [6.073, 1.426, 6.5], [3.725, 6.947, 6.684], [9.153, 5.271, 6.652], [5.13, 4.514, 8.492], [2.381, 4.709, 9.393], [0.316, 2.83, 11.482], [10.303, 4.247, 6.193], [4.221, 5.457, 6.226], [10.016, 3.134, 10.08], [1.101, 0.073, 9.368], [8.838, 10.075, 12.436], [6.344, 4.738, 9.598], [3.804, 10.355, 8.085], [10.129, 3.945, 12.458], [2.442, 7.147, 5.748], [4.506, 8.368, 6.446], [0.769, 9.697, 8.083], [0.193, 8.203, 5.984], [7.577, 9.096, 12.247], [6.384, 10.092, 12.697], [7.91, 7.113, 8.147], [4.909, 0.551, 9.035], [0.588, 8.974, 12.001], [7.689, 4.542, 8.718], [3.994, 2.074, 9.524], [3.37, 6.848, 8.28], [3.849, 9.995, 12.678], [8.424, 5.776, 11.138], [10.245, 10.387, 11.744], [0.867, 6.59, 24.018], [0.858, 2.588, 22.45], [0.866, 5.113, 22.634], [4.365, 1.336, 24.03], [9.732, 9.317, 20.865], [6.162, 0.749, 18.061], [2.616, 5.439, 24.45], [0.954, 3.017, 19.881], [6.734, 6.966, 20.183], [2.61, 7.003, 19.914], [6.114, 3.999, 22.924], [6.116, 0.188, 24.456], [0.863, 1.333, 24.03], [7.862, 10.366, 22.636], [5.835, 9.257, 20.838], [2.173, 4.338, 20.891], [2.74, 9.516, 20.856], [7.682, 5.166, 18.316], [4.683, 7.362, 20.297], [4.109, 0.661, 20.536], [7.865, 6.589, 24.021], [4.361, 7.836, 22.442], [0.865, 10.368, 22.628], [5.635, 3.787, 18.662], [2.613, 2.63, 24.404], [7.86, 2.589, 22.444], [2.383, 7.147, 17.181], [1.023, 6.099, 20.639], [6.117, 7.879, 24.398], [7.864, 1.337, 24.028], [4.366, 10.364, 22.641], [2.615, 3.997, 22.928], [9.546, 3.895, 20.708], [10.059, 1.449, 20.187], [2.265, 1.473, 20.265], [6.744, 9.808, 16.85], [6.114, 9.251, 22.926], [9.614, 9.254, 22.914], [0.864, 10.359, 20.241], [8.048, 5.426, 20.215], [3.117, 9.68, 16.053], [4.365, 6.584, 24.025], [2.608, 7.882, 24.395], [9.607, 2.633, 24.406], [7.86, 7.839, 22.435], [3.101, 5.476, 18.196], [6.426, 6.436, 15.145], [9.616, 5.444, 24.448], [4.364, 5.113, 22.635], [7.543, 2.538, 18.452], [9.615, 7.884, 24.385], [2.952, 8.988, 17.789], [4.361, 2.585, 22.445], [2.613, 9.25, 22.92], [5.356, 2.333, 17.182], [8.361, 8.203, 18.426], [3.501, 6.904, 14.305], [4.665, 5.468, 19.665], [7.896, 8.765, 20.204], [9.616, 0.189, 24.446], [6.115, 5.437, 24.449], [9.614, 6.631, 20.514], [5.703, 1.717, 20.028], [8.019, 2.04, 20.262], [2.61, 0.187, 24.449], [4.253, 10.559, 18.642], [7.864, 5.116, 22.633], [0.867, 7.838, 22.432], [6.112, 2.63, 24.399], [9.613, 4.001, 22.929], [6.682, 3.942, 20.647], [0.946, 5.106, 18.849], [3.601, 8.443, 10.887], [5.06, 5.22, 17.234], [4.635, 8.904, 14.606], [2.806, 2.312, 16.801], [8.665, 5.578, 13.832], [2.565, 4.648, 16.232], [0.668, 2.66, 17.941], [10.018, 4.36, 17.128], [8.624, 7.381, 15.842], [1.544, 6.581, 15.151], [4.697, 7.945, 18.407], [3.47, 3.47, 18.602], [4.628, 5.087, 14.951], [6.655, 7.048, 17.372], [7.669, 7.976, 13.407], [7.69, 0.161, 19.508], [8.988, 9.463, 16.679]]}, "notes_on_the_results": {"known_limit": "Where our DFT code holds a lanthanide's 4f shell in the core, it uses pslibrary's PAW files with an added f projector. That projector was set by agreement with VASP, so a repeat in VASP isn't wholly independent. "}, "run_times": ["melt and quench of 2 cells with the learned potential PET-MAD, 64 runs (161 atoms): 2,015 to 6,331 s each on 4 vCPUs (AMD EPYC, Intel Xeon).", "r²SCAN relaxation in our DFT code, 127 runs (161 atoms): 126 to 974 s each on 16 vCPUs (AMD EPYC, Intel Xeon).", "HSE06 single point in our DFT code, 4 runs (161 atoms): 677 to 1,255 s each on 16 vCPUs (AMD EPYC, Intel Xeon)."]}